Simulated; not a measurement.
{"material": "amorphous Si₅₂N₃₈O₁₀ at 2.454 g/cm³", "nominal_atomic_percent": {"N": 38.0, "O": 10.0, "Si": 52.0}, "how_its_cells_were_made": "Learned potentials (NEPs) cooled 6 melts of about 100 atoms (starting temperature 3700 to 4300 K) at 6.6 to 28 K/ps, at the stated density. Of several coolings of each, the amorphous one of lowest energy was annealed by the learned potential PET-MAD. The amorphous ones were 5 from NEP89 and 1 from the NEP fitted to PBEsol. VASP, in r²SCAN+rVV10 without spin, then relaxed each glass's atoms at 0 K. Springs hindered gas molecules from forming while it was hot. The density is an input. So fast a quench leaves far more dangling bonds than a real film has, and the composition may really crystallise or unmix.", "cell": "Number 4 of 6. One cell's values scatter about the glass's.", "atoms_in_the_cell": {"N": 38, "O": 10, "Si": 52}, "structure": {"method": "A learned potential's quench, last relaxed in r²SCAN+rVV10 by our DFT code.", "cubic_cell_side_angstrom": 11.336, "positions_angstrom": {"N": [[1.38, 7.34, 3.62], [1.03, 3.54, 4.03], [5.14, 1.2, 9.24], [1.0, 5.29, 1.86], [10.48, 4.94, 11.05], [10.46, 6.84, 9.05], [3.22, 3.0, 2.29], [10.47, 3.05, 2.06], [10.21, 5.53, 3.54], [2.96, 10.74, 8.18], [0.72, 4.25, 8.89], [2.93, 1.46, 4.51], [2.73, 9.22, 10.37], [3.21, 1.06, 0.07], [10.42, 9.23, 10.86], [0.94, 11.3, 10.16], [2.41, 1.92, 8.89], [0.57, 9.16, 8.47], [1.11, 1.09, 2.49], [2.21, 3.29, 6.54], [9.8, 2.62, 9.71], [0.83, 2.55, 11.24], [8.16, 2.36, 0.47], [5.47, 1.91, 0.59], [10.35, 0.6, 0.58], [1.44, 6.72, 7.56], [4.08, 5.19, 10.75], [2.58, 10.03, 3.67], [8.58, 7.04, 10.97], [1.36, 6.35, 10.53], [4.38, 1.27, 6.68], [1.17, 9.96, 1.3], [10.72, 7.29, 1.39], [6.15, 6.33, 1.03], [2.19, 8.98, 6.14], [2.83, 7.38, 1.15], [4.42, 0.29, 2.41], [7.85, 4.09, 2.68]], "O": [[7.12, 8.76, 6.19], [7.15, 6.18, 6.7], [11.24, 10.39, 3.91], [9.12, 9.22, 8.59], [10.91, 8.65, 6.04], [6.66, 9.75, 9.27], [8.87, 10.26, 5.1], [8.44, 0.22, 9.95], [9.93, 8.19, 3.75], [7.89, 11.09, 7.39]], "Si": [[6.59, 6.96, 2.7], [4.93, 10.33, 1.23], [0.01, 10.56, 0.08], [6.25, 7.52, 6.83], [10.94, 7.08, 3.11], [10.46, 8.59, 9.26], [10.22, 9.42, 4.75], [3.01, 6.57, 10.92], [4.02, 4.56, 2.68], [0.23, 6.04, 0.51], [0.75, 3.88, 5.75], [3.79, 8.17, 9.41], [7.49, 2.89, 7.06], [0.87, 8.33, 7.0], [7.48, 10.33, 6.01], [5.08, 11.13, 5.88], [3.73, 0.95, 8.24], [2.32, 6.31, 2.46], [2.19, 3.5, 8.28], [1.76, 10.12, 9.27], [4.15, 4.64, 9.04], [4.86, 0.67, 10.85], [8.67, 3.68, 8.85], [1.87, 1.41, 10.45], [9.45, 8.23, 0.61], [4.02, 1.72, 1.48], [5.98, 2.83, 8.94], [8.81, 3.2, 1.78], [4.88, 4.54, 4.89], [9.37, 5.84, 10.01], [3.74, 11.32, 3.96], [2.49, 8.44, 4.5], [3.23, 6.63, 7.55], [11.18, 3.56, 10.24], [4.32, 6.88, 5.43], [8.35, 5.4, 3.63], [2.02, 2.3, 3.34], [1.15, 10.68, 2.87], [6.57, 3.04, 0.0], [7.16, 4.83, 5.7], [7.2, 9.03, 1.58], [11.3, 4.35, 2.92], [6.91, 7.42, 11.27], [9.2, 1.37, 10.8], [6.07, 8.18, 9.19], [5.31, 4.91, 0.71], [3.58, 9.55, 7.08], [0.05, 1.8, 1.3], [2.71, 9.14, 0.8], [3.6, 2.53, 5.73], [8.06, 10.42, 8.84], [0.67, 6.03, 8.95]]}}, "density": {"method": "It's an input.", "g_per_cm3": 2.45}, "pressure": {"method": "The static pressure at that density, in r²SCAN+rVV10 by our DFT code.", "known_error": "It was within 1.5 GPa of VASP's in 19 films. It depends on the quench, and isn't a prediction of a deposited film's stress.", "gpa": -3.5}, "thermal_conductivity": {"method": "Calculated by the harmonic theory of Allen and Feldman, in r²SCAN+rVV10 without spin, by our plane-wave PAW DFT code. That relaxed the cell's atoms again at its volume, to 0.003 eV/Å, and found its force constants by perturbation theory, at 500 eV and the k-point (¼, ¼, ¼). They were interpolated to 4×4×4 wavevectors. The long-ranged forces of the Born charges are left out in this cell, where the filled and empty levels at that k-point, which may be a defect's, lie within 0.5 eV, and the levels there are smeared by 0.05 eV. A mode's diffusivity sums its couplings to the others by the heat flux, and we gave that sum's delta function a Gaussian's standard deviation of 1.5 meV, which is four spacings of the lower half of the modes. The modes have Bose–Einstein statistics, and the structure is frozen at every temperature. Anharmonicity, the long free paths of sound waves, any electrons' heat and a film's interfaces are left out.", "known_error": "It failed its check, and can read far too low. For 17 films of silicon nitride, silicon and carbon at room temperature, it gave a median 0.7 of the measured value, and 0.4 to 1.0 for eight in ten. It told them apart no better than one constant does. Hydrogenated silicon came out at a third of the measured value, and a bulk diamond-like carbon at under a tenth. Three carbon films read 0.8 to 1.5 at room temperature, and 0.4 to 0.9 at 100 K.", "cautions": ["Some of these results are doubtful; see the notes after them."], "at_300_k_w_per_m_k": 0.83, "along_x_y_and_z_at_300_k_w_per_m_k": [0.707, 0.901, 0.882], "by_temperature_w_per_m_k": {"100 K": 0.384, "150 K": 0.567, "200 K": 0.69, "250 K": 0.773, "300 K": 0.83, "400 K": 0.902, "500 K": 0.942, "600 K": 0.967}, "notes_on_the_results": {"cautions": ["In this cell, halving or doubling the Gaussian changes the value at 100 K by 13%."]}}, "notes_on_the_results": {"remarks": ["The cells that count have small voids, as 2% of their volume lies over 2.5 Å from any atom."]}, "run_times": ["r²SCAN+rVV10 relaxation, perturbation theory and Allen–Feldman sums in our DFT code (100 atoms): 545 s on 16 vCPUs (AMD EPYC)."]}